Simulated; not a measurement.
{"formula": "Sc2AuIn", "space_group": "Fm-3m", "property": "plasma frequency and Fermi velocity", "method": {"name": "r²SCAN", "program": "The DFT code and BoltzTraP2 26.3.1", "known_error": "In our tests on 28 metals, its plasma frequencies missed the measured ones by 13% in the median and were mostly too high, most of all in the magnets Fe and FeSn, at 1.7 and 2.6 times the measured."}, "notes": ["BoltzTraP2 interpolated the bands from 220 irreducible k-points. The sums over the Fermi surface are at 300 K, without spin–orbit coupling. The plasma frequency is Drude's, unscreened. All electrons are taken to have one mean free path λ, which isn't calculated. Correlations that make electrons heavier are left out."], "caution": "The crystal's structure or ground state is in some doubt; see the notes after the results.", "structure": {"cell": {"a": 6.943}, "sites": [["Sc", "8c", 0.25, 0.25, 0.25], ["Au", "4a", 0, 0, 0], ["In", "4b", 0.5, 0.5, 0.5]], "relaxed_in": "r²SCAN", "starting_structure": "a calculated one from the Alexandria database"}, "values": {"plasma_frequency_eV": 4.08, "rms_fermi_velocity_1e5_m_per_s": 5.0, "resistivity_times_mean_free_path_1e-16_ohm_m2": 15.4}, "ground_state": {"method": "r²SCAN", "program": "dft", "energy_above_hull_meV_per_atom": 59, "magnetic_order": "none"}, "notes_on_the_results": {"notes": ["On their own k-mesh, these sums have 0.53 states per eV and atom at the Fermi level.", "The remaining notes are on the crystal's structure and ground state.", "Another structure of this formula, one from Alexandria in space group P4/mmm, lies 35 meV per atom below the crystal."]}, "run_times": {"this_property": ["r²SCAN single point with band energies, 5 runs (4 atoms, 8×8×8 k-mesh): from 7 s (bands at 45 k-points) to 15 s (bands at 320 k-points) on 4 vCPUs (Intel Xeon), summing to 53 s.", "BoltzTraP2, band interpolation and Boltzmann transport, 3 runs (4 atoms, 5 bands): from 6 s (45 irreducible k-points) to 8 s (220 irreducible k-points) on 4 vCPUs (AMD EPYC), summing to 20 s.", "Together these used 4.9 vCPU-minutes."]}}